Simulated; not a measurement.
{"formula": "TiSnO3", "space_group": "P4mm", "property": "infrared spectrum", "method": {"name": "r²SCAN, from the harmonic vibrations at Γ and the Born charges", "program": "dft", "known_error": "In our tests of r²SCAN on 200 measured infrared and Raman lines of 41 crystals, half of the frequencies were within 1.6% and nine in ten within 7%, soft ones worst, but no intensity was compared with a measurement."}, "notes": ["By symmetry, the optical modes are B1, seen in Raman spectra alone; and 3A1 + 4E, seen in both Raman and infrared spectra.", "Only a few kinds of bond are examined in naming a mode's motion, so it may also stretch others.", "The lines are at their harmonic, transverse frequencies. Stability away from Γ wasn't calculated. Intensities are areas, averaged over directions and for a mole of the formula as it's written. A relative one has the largest as 100, and is null where symmetry forbids the line. Brackets give the direction of the field that is absorbed. Only the main shares of the kinetic energy are given.", "The values leave out spin–orbit coupling.", "The remaining notes are on the crystal's structure and ground state.", "The gap in r²SCAN is typically 20 to 30% too narrow, by our tests."], "values": {"infrared_active_lines": 7, "strongest_line_cm-1": 284, "its_intensity_km_per_mol": 2538, "total_intensity_km_per_mol": 6728, "highest_polar_longitudinal_frequency_cm-1": 917, "lines": [{"frequency_cm-1": 74, "symmetry": "E (⊥ c)", "relative_intensity": 34, "raman_active": true, "kinetic_energy": "O 42%, Sn 42%, Ti 16%"}, {"frequency_cm-1": 211, "symmetry": "A1 (∥ c)", "relative_intensity": 8, "raman_active": true, "kinetic_energy": "Sn 44%, O 28%, Ti 28%"}, {"frequency_cm-1": 250, "symmetry": "E (⊥ c)", "relative_intensity": 5, "raman_active": true, "kinetic_energy": "O 77%, Ti 20%"}, {"frequency_cm-1": 284, "symmetry": "E (⊥ c)", "relative_intensity": 100, "raman_active": true, "kinetic_energy": "O 63%, Ti 37%"}, {"frequency_cm-1": 315, "symmetry": "B1", "relative_intensity": null, "raman_active": true, "kinetic_energy": "O 100%"}, {"frequency_cm-1": 413, "symmetry": "A1 (∥ c)", "relative_intensity": 24, "raman_active": true, "kinetic_energy": "O 75%, Ti 25%"}, {"frequency_cm-1": 539, "symmetry": "E (⊥ c)", "relative_intensity": 43, "raman_active": true, "kinetic_energy": "O 95%", "motion": "stretches Ti–O"}, {"frequency_cm-1": 808, "symmetry": "A1 (∥ c)", "relative_intensity": 51, "raman_active": true, "kinetic_energy": "O 75%, Ti 25%", "motion": "stretches Ti–O"}]}, "structure": {"cell": {"a": 3.805, "c": 4.579}, "sites": [["Ti", "1a", 0, 0, 0], ["Sn", "1b", 0.5, 0.5, 0.4241], ["O", "1a", 0, 0, 0.6272], ["O", "2c", 0.5, 0, 0.1272]], "relaxed_in": "r²SCAN", "starting_structure": "a calculated one from the Alexandria database"}, "ground_state": {"method": "r²SCAN", "program": "dft", "energy_above_hull_meV_per_atom": 94, "magnetic_order": "none"}, "notes_on_the_results": {"notes": ["The Born charges, as means over directions and each element's atoms, are 4.95 for Ti, 3.58 for Sn and −2.85 for O. A line's dipole needn't follow from the mean Born charges, since their principal values run from −4.07 to −1.84 for O.", "The remaining notes are on the crystal's structure and ground state.", "Another structure of this formula, one from the Materials Project in space group R-3, lies 83 meV per atom below the crystal."]}, "run_times": {"this_property": ["r²SCAN DFPT Γ-point phonons, permittivity and Born charges with their ground state (5 atoms, 200 k-points, further k-points of its own for the field's response): 27 s on 4 vCPUs (Intel Xeon).", "r²SCAN DFPT Γ-point phonons with their ground state (5 atoms, 864 k-points): 17 s on 16 vCPUs (Intel Xeon).", "Together these used 6.3 vCPU-minutes."]}}